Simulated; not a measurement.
{"formula": "Ba2FeReO6", "space_group": "I4/mmm", "property": "relaxed structure and formation energy", "method": {"name": "r²SCAN+U (U = 2.5 eV on Fe)", "program": "dft", "known_error": "On oxides and halides with a U in our tests, it missed measured formation enthalpies by 0.03 eV per atom and volumes by 1% on average. Its competing phases and elements may have used any of our builds. Put on one zero, their energies agreed within 0.13 meV per atom in nine of ten, but about one magnetic run in fifty ended in another state."}, "notes": ["The energies of the metals with a U, and of O₂, F₂ and Cl₂, each have a shift that is fitted to measured formation enthalpies.", "The states at the Fermi level are averaged over about 0.1 eV.", "A label such as O1 counts that element's sites, in the structure's order.", "The formation energy is relative to bcc Ba, Fe's fitted energy, hcp Re and O₂'s fitted energy.", "A non-collinear magnetic order, of which none was calculated, may be lower.", "The magnetic orders were compared without spin–orbit coupling, which is strong on Re, and can change which is lowest.", "r²SCAN+U can choose the wrong magnetic order, or give one to a crystal that really has none.", "With a U, an order of the d orbitals can distort a crystal far more than it really does."], "caution": "Some of these results are doubtful; see the notes after them.", "values": {"formation_energy_eV_per_atom": -2.489, "energy_above_hull_meV_per_atom": 0, "band_gap_eV": 0.0, "states_at_fermi_level_per_eV_per_atom": 0.28, "unenhanced_sommerfeld_coefficient_mJ_per_K2_per_mol_of_atoms": 0.66, "density_g_per_cm3": 7.59, "volume_Å3_per_atom": 13.41, "magnetic_order": "ferrimagnetic", "kind_of_order_is_decided_in_this_method": true, "net_moment_μB_per_formula_unit": 3.0, "formation_energy_with_spin_orbit_eV_per_atom": -2.485, "band_gap_with_spin_orbit_eV": 0.0, "states_at_fermi_level_with_spin_orbit_per_eV_per_atom": 0.2, "dimensions_of_bonding": 3, "is_polar": false, "nearest_neighbours_Å": {"Re–O": 1.91, "Fe–O": 2.05, "Ba–O": 2.86}, "neighbours": {"Ba": "12 O (8 at 2.86 and 4 at 2.90 Å) [BaO₁₂ cuboctahedron]", "Fe": "6 O (2 at 2.05 and 4 at 2.18 Å) [FeO₆ octahedron]", "Re": "6 O (4 at 1.91 and 2 at 1.95 Å) [ReO₆ octahedron]", "O1": "1 Re at 1.95 Å, 1 Fe at 2.05 Å (Re–O–Fe 180°) and 4 Ba at 2.90 Å", "O2": "1 Re at 1.91 Å, 1 Fe at 2.18 Å (Re–O–Fe 180°) and 4 Ba at 2.86 Å"}, "shortest_distances_of_other_pairs_Å": {"Ba–Fe": 3.52, "Ba–Re": 3.52}, "lowest_mixture_of_other_formulas": [{"formula": "Ba4FeRe2O12", "space_group": "C2/m", "share_of_atoms": 0.95, "formation_energy_eV_per_atom": -2.599, "structure_is_by_analogy": true}, {"formula": "Fe", "share_of_atoms": 0.05}], "energy_above_that_mixture_meV_per_atom": -20}, "measured": ["The measured magnetic order is ferrimagnetic, by magnetometry, on a polycrystal (Prellier et al., arXiv:cond-mat/9904119, 1999).", "The measured net moment is about 3 μB per formula unit, by high-field magnetisation (quoted by Plumb et al., arXiv:1301.0327, 2013).", "The measured Curie temperature is 305 K, by neutron diffraction, on a polycrystal (Azimonte et al., Physical Review Letters, 2007).", "The measured Debye temperature is 354 K, from the low-temperature heat capacity, on a polycrystal (Prellier et al., arXiv:cond-mat/9904119, 1999).", "The measured Sommerfeld coefficient is 23.1 mJ/K² per mole of formula units, from 2 to 16 K, by relaxation calorimetry, on a polycrystal (Prellier et al., arXiv:cond-mat/9904119, 1999).", "A real order can be non-collinear, or repeat over a longer distance than any of the few arrangements that are calculated.", "A measured moment includes the orbital part, which a calculation without spin–orbit coupling leaves out.", "Measured on Ba2FeReO6 (Fm-3m): Sommerfeld coefficient 2.31 mJ/(K² mol of atoms) (from 2 to 16 K, by relaxation calorimetry, on a polycrystal).", "Measured on Ba2FeReO6 (cubic double perovskite, Fm-3m): Sommerfeld coefficient 2.31 mJ/(K²·mol of atoms) (polycrystal).", "Measured: saturation moment per atom 0.3 μB (high-field magnetization)."], "structure": {"cell": {"a": 5.789, "c": 8}, "sites": [["Ba", "4d", 0, 0.5, 0.25], ["Fe", "2a", 0, 0, 0], ["Re", "2b", 0, 0, 0.5], ["O", "4e", 0, 0, 0.2563], ["O", "8h", 0.2664, 0.2664, 0]], "relaxed_in": "r²SCAN+U (U = 2.5 eV on Fe)", "before_relaxation": {"source": "a calculated one from the Materials Project", "space_group": "Fm-3m", "cell": {"a": 8.159}, "sites": [["Ba", "8c", 0.25, 0.25, 0.25], ["Fe", "4a", 0, 0, 0], ["Re", "4b", 0.5, 0.5, 0.5], ["O", "24e", 0.2569, 0, 0]]}}, "notes_on_the_results": {"notes": ["A learned potential took the relaxation's first steps, and DFT finished it. Its relaxation looked for no distortion of lower symmetry, except any that an order of spins or orbitals brings. A separate calculation of its harmonic phonons, in the same method, gave an imaginary mode. That may mean that the crystal would distort at 0 K, but in a metal or a magnet it can also be only an error of that calculation. These values are for the structure as given.", "The values with spin–orbit coupling rest on a further run, with no atom moved and the spins started along c. All the others leave it out. The coupling's change in the states at the Fermi level is only rough, above all near a band's edge, since its tetrahedra aren't corrected for the bands' curvature.", "The hull is built from a list of measured and predicted phases of these elements, in the same method. Most of those were relaxed by a learned potential and then loosely by DFT, which in a few left the potential's cell as it was. Where a further search of such a phase's structure and magnetic order ended lower and lowers the hull, that result counts.", "The crystal's relaxation began in space group Fm-3m with 10 atoms in the primitive cell, and didn't keep that symmetry.", "Through its 12 O, Ba shares faces with 6 Ba, 4 Fe and 4 Re, and corners with 12 Ba. Through its 6 O, Fe shares faces with 8 Ba, and corners with 6 Re. Through its 6 O, Re shares faces with 8 Ba, and corners with 6 Fe.", "Another structure of this formula, one from the Materials Project in space group Fm-3m, lies 16 meV per atom above the crystal.", "The lowest calculated mixture of competing phases rests on the fitted energy of Fe, with which that metal's compounds are usually off by 0.1 eV for each of its atoms, and seldom by over 0.3. Alloys and other metal-rich compounds of Fe are left out in r²SCAN+U, and one of them might lower the mixture.", "Occupations of the d shells' natural orbitals, out of 1 for each spin, with U = 2.5 eV on Fe: Fe, majority 1.00 × 2, 0.99 × 3 and minority 0.91, 0.12, 0.08 × 3.", "The electrons with a U may settle in several states, and this is the lowest that a search found in this cell. The orbitals with a U have less symmetry than the starting structure, and the atoms were free to follow.", "Its electrons could fill whole bands, but these overlap the next by at least 0.95 eV.", "The crystal comes out as a metal with its U, which suits insulators: a U favours moments, and an order of charges or orbitals that would open a gap can be missed."]}, "run_times": {"relaxation_and_ground_state": ["r²SCAN+U single point, 4 runs (10 atoms, spin-polarised): from 15 s (4×4×4 k-mesh) to 20 s (75 k-points) on 4 vCPUs (AMD EPYC), summing to 68 s.", "r²SCAN+U search for the lowest filling of the orbitals, 3 runs (10 atoms, 16 k-points, spin-polarised, light settings): 6 s to 1.7 min each on 4 vCPUs (AMD EPYC), summing to 2.6 min.", "r²SCAN+U single point, 17 runs: from 6 s (10 atoms, 5×5×5 k-mesh, light settings) to 17 s (20 atoms, 64 k-points, spin-polarised, light settings) on 4 vCPUs (AMD EPYC), summing to 3.1 min.", "r²SCAN+U single point, 2 runs (spin-polarised, light settings): 8 s (20 atoms, 64 k-points) and 20 s (40 atoms, 32 k-points) on 16 vCPUs (AMD EPYC).", "r²SCAN+U relaxation, 7 runs (spin-polarised): from 11 s (10 atoms, 9×9×9 k-mesh, 2 steps) to 46 s (20 atoms, 360 k-points, 8 steps) on 16 vCPUs (AMD EPYC), summing to 2.4 min.", "r²SCAN+U single point with band energies, 2 runs (10 atoms, 720 k-points, spin-polarised): 7 s (bands at 23 k-points) and 18 s (bands at 150 k-points) on 16 vCPUs (AMD EPYC).", "r²SCAN+U single point with density of states (10 atoms, 5×5×5 k-mesh, 10×10×10 k-mesh for the density of states, spin-polarised): 11 s on 16 vCPUs (AMD EPYC).", "r²SCAN+U+SOC single point with density of states (10 atoms, 5×5×5 k-mesh, 10×10×10 k-mesh for the density of states): 41 s on 16 vCPUs (AMD EPYC).", "Together these used 94 vCPU-minutes."]}}